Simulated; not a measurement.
{"formula": "NaGdAs2O7", "space_group": "C2", "property": "electric field gradients and quadrupole couplings", "method": {"name": "r²SCAN", "program": "dft", "known_error": "In our tests on 74 crystals, none a known magnet or with a U, 83 quadrupole couplings lay typically 10% from the measured ones, but small ones can be far off, and in four salts with nearly degenerate d orbitals Fe's Mössbauer splittings were mostly 1.6 to 3 times too large."}, "notes": ["The gradients are for atoms at rest. Vzz is the tensor's principal value of largest size. A coupling is the size of eQVzz/h, for the isotope's tabulated quadrupole moment Q (Stone, IAEA, INDC(NDS)-0833, 2021). A site's number counts its element's sites in the structure's order.", "Spin–orbit coupling is left out, which can move the gradients at and beside Gd. In our tests it moved some heavy elements' by next to nothing, and Bi's in Bi₂Se₃ by over half.", "The gradient at Gd is less sure than the known error says: in our tests on three metals, Gd's was 0.4 to 1.6 times the measured one.", "The gradients are those of the magnetic state, whose order, uneven filling of the orbitals or slight distortion can give a site a gradient or an asymmetry that the structure's symmetry forbids. Where it makes a site's atoms differ, the largest is given. An NQR line leaves out the hyperfine field of that order, which would split it.", "The remaining notes are on the crystal's structure and ground state.", "The gap in r²SCAN is typically 20 to 30% too narrow, by our tests.", "r²SCAN can choose the wrong magnetic order, or give one to a crystal that really has none."], "caution": "The crystal's structure or ground state is in some doubt; see the notes after the results.", "structure": {"cell": {"a": 7.156, "b": 9.29, "c": 4.999, "beta": 102.15}, "sites": [["Na", "2a", 0, 0, 0], ["Gd", "2a", 0, 0.6157, 0], ["As", "4c", 0.2127, 0.2898, 0.415], ["O", "2b", 0, 0.2292, 0.5], ["O", "4c", 0.1296, 0.8013, 0.2882], ["O", "4c", 0.1831, 0.4464, 0.2504], ["O", "4c", 0.2485, 0.6538, 0.7858]], "relaxed_in": "r²SCAN", "starting_structure": "a calculated one from the Alexandria database"}, "values": {"sites": {"Na": {"Vzz_1e21_V_per_m2": 1.41, "asymmetry": 0.39, "isotope": "23Na", "quadrupole_coupling_size_MHz": 3.55, "highest_NQR_line_MHz": 1.82}, "Gd": {"Vzz_1e21_V_per_m2": 6.09, "asymmetry": 0.27, "isotope": "155Gd", "quadrupole_coupling_size_MHz": 187, "highest_NQR_line_MHz": 94.7}, "As": {"Vzz_1e21_V_per_m2": 13.3, "asymmetry": 0.09, "Vzz_axis": "towards a neighbouring O", "isotope": "75As", "quadrupole_coupling_size_MHz": 99.9, "highest_NQR_line_MHz": 50.0}, "O1": {"Vzz_1e21_V_per_m2": 15.6, "asymmetry": 0.43, "isotope": "17O", "quadrupole_coupling_size_MHz": 9.65, "highest_NQR_line_MHz": 2.8}, "O2": {"Vzz_1e21_V_per_m2": 13.5, "asymmetry": 0.09, "isotope": "17O", "quadrupole_coupling_size_MHz": 8.38, "highest_NQR_line_MHz": 2.51}, "O3": {"Vzz_1e21_V_per_m2": 13.2, "asymmetry": 0.18, "isotope": "17O", "quadrupole_coupling_size_MHz": 8.19, "highest_NQR_line_MHz": 2.44}, "O4": {"Vzz_1e21_V_per_m2": 13.4, "asymmetry": 0.1, "isotope": "17O", "quadrupole_coupling_size_MHz": 8.3, "highest_NQR_line_MHz": 2.48}}}, "ground_state": {"method": "r²SCAN", "program": "dft", "energy_above_hull_meV_per_atom": 27, "magnetic_order": "ferromagnetic", "kind_of_order_is_decided_in_this_method": false}, "notes_on_the_results": {"notes": ["Among the atoms of As, Vzz lies along 2 different directions.", "By Löwdin's projections, As's p orbital along the axis of Vzz holds 0.66 electrons, and the two across it 0.66 each on average. These counts move charge from anions to cations, so they compare only between sites with like neighbours, and to about 0.03 electron. In our tests an imbalance of under 0.2 electron followed the gradient poorly.", "The remaining notes are on the crystal's structure and ground state.", "The magnetic order is undecided, since the lowest states are too close to rank with confidence.", "The gap depends on the order: in r²SCAN and on the same k-points, another state, with opposed spins and no net moment, has a gap that is 0.07 eV wider."]}, "run_times": {"this_property": ["r²SCAN single point with electric field gradients (11 atoms, 256 k-points, spin-polarised): 66 s on 16 vCPUs (Intel Xeon).", "r²SCAN single point (11 atoms, 256 k-points, spin-polarised): 60 s on 16 vCPUs (Intel Xeon).", "Together these used 34 vCPU-minutes."]}}